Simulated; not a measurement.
{"material": "amorphous SiO₂/largely crystalline HfO₂ with an oxide layer of 50% Ge and 50% Li, at 3.6×10¹⁴ cations/cm²", "family": "thinner and thicker dipole layers between amorphous silica and largely crystalline hafnia", "design": {"dopant": "Li", "codopant": "Ge", "share": 50, "cations": 4}, "added_cations_1e14_per_cm2": {"Ge": 1.81, "Li": 1.81}, "method": "Learned potentials made this structure. NEP89 quenched the two films, and PET-MAD relaxed them, and then, with every mass set to 25 u, melted the middle of the stack at 5000 K, held it at 3200 K for 4.5 ps, cooled it to 1400 K in 9 ps and then to 100 K, and relaxed it. r²SCAN at 500 eV (PAW, Γ point, dipole correction) then relaxed it for up to 12 steps, towards 0.12 eV/Å. Atoms tagged 0 stayed where the potentials put them, and those tagged 2 moved as one body. The undoped stacks' and crystalline oxides' values were calculated beforehand in the DFT code, with the same PAW files. A threshold shift is the vacuum step of a blank, which is the same stack with a layer of HfO₂, less this stack's. The blank's layer has as many cations as this one. What HSE06 adds to the blank is taken from a blank with eight. No cell was tested for whether bonds still join the silica to the hafnia.", "check_against_measurements": "At this dose the method failed its check. With La, Al and Y, mean shifts from the blank were 0.165 V off, where predicting no shift gives 0.166, though the three came out in the measured order. From the stack with no layer, which wasn't the check's zero, they were 0.05 V off. The measured values were interpolated or scaled from other doses, and the other elements and quantities are unchecked at this one. No measured shift was compared for Ge. No measured shift was compared for Li.", "limits": "There is no silicon channel, gate metal or fixed charge, and the layer was put at the interface by hand. The potentials have no explicit long-range electrostatics. PET-MAD's energies favour large dipoles more than r²SCAN's do, so it probably exaggerates differences between layers. The slab's free faces can set its gap. The melt's height is fixed by an assumed volume for each oxide, which the added thickness mostly repeats.", "note": "This is one small glass. Its step scatters from glass to glass by 0.6 to 1.2 V, depending on the layer, so only the mean of many is a prediction. A state's shares are as the DFT code divides it among the atoms, and another division would give other shares.", "zero_of_the_shifts": "The blank only adds HfO₂ to HfO₂, which should shift nothing, yet its vacuum step lies 0.21 ± 0.05 V from that of the stack with no layer, for an unknown cause. So the zero of these shifts is unsure by about that much, and those from the blank were mostly more negative than the measured ones.", "threshold_shift_of_all_cells_V": {"mean": -0.476, "standard_error": 0.076, "cells": 126, "mean_from_the_stack_with_no_layer": -0.257}, "left_out_of_the_mean_because": "the gap was under 0.2 eV", "r2SCAN": {"vacuum_step_hafnia_less_silica_eV": -1.865, "slab_gap_eV": 0.009, "highest_filled_state_shares": {"O": 0.95, "Si": 0.0, "Hf": 0.04, "Ge": 0.0, "Li": 0.0}, "lowest_empty_state_shares": {"O": 0.95, "Si": 0.01, "Hf": 0.04, "Ge": 0.01, "Li": 0.0}, "threshold_shift_V": 0.323, "largest_force_left_eV_per_angstrom": 0.083, "dopants": {"Ge": {"effective_coordination_number": 2.98, "oxygen_bond_angstrom": 1.772, "share_of_its_oxygens_on_Si": 0.83, "share_of_its_oxygens_on_Hf": 0.17}, "Li": {"effective_coordination_number": 3.64, "oxygen_bond_angstrom": 2.063, "share_of_its_oxygens_on_Si": 0.38, "share_of_its_oxygens_on_Hf": 0.88}}, "Si_O_Si_bridges": 37, "oxygens_on_one_Si": 22, "O_O_bonds": 0}, "structure_from_the_learned_potentials": {"cell_angstrom": [10.5, 10.5, 28.0], "elements": "O Si Si Si O O O Si O O O O O O O Si O O Si Si O O Si O O Si O O Si O Si O Si O Si O O O Si O O O O O Si Si O O O Si O O O O Si O O Si O O O O O Si O Si O Si Si Si O O O O O Hf O Hf O O Hf Hf Hf Hf Hf O O O Hf O O O O Hf O Hf O O O O O O O O O O O O O Hf O Hf Hf O Hf Hf O O O O Hf Hf O O O Hf O O Hf O Hf Hf Hf O O O Hf O O O O Hf O O O O Ge O Ge Li Li O O", "tags": "111010100110101011000100100011101000011111101111011010101000010100111010111121111111212121222221221212221222122122211111211122211122221122122121111111111", "positions_angstrom": [[0.778, 10.172, 15.092], [7.629, 9.677, 10.462], [0.645, 0.188, 16.713], [6.634, 8.382, 7.755], [6.863, 4.797, 14.309], [3.826, 2.789, 9.07], [9.101, 9.961, 9.844], [9.465, 2.589, 8.522], [0.504, 2.255, 8.059], [8.484, 6.5, 13.163], [2.171, 7.252, 9.675], [0.215, 10.23, 8.016], [4.65, 10.495, 13.187], [9.564, 5.928, 6.335], [7.124, 0.559, 11.121], [0.152, 10.073, 6.381], [3.282, 7.928, 16.78], [6.546, 5.825, 11.708], [8.408, 1.641, 6.086], [4.251, 2.934, 7.53], [5.741, 6.997, 7.756], [5.291, 0.58, 15.575], [5.97, 5.375, 7.677], [7.142, 5.053, 6.614], [4.625, 6.468, 10.194], [5.689, 0.572, 6.348], [8.088, 7.968, 7.211], [10.138, 7.206, 8.646], [10.404, 10.043, 10.797], [1.721, 5.21, 13.066], [5.649, 5.24, 10.521], [8.391, 1.663, 7.72], [3.72, 2.973, 10.643], [6.766, 9.087, 9.197], [2.854, 0.858, 6.393], [1.548, 0.157, 5.721], [4.211, 0.313, 5.678], [1.105, 0.5, 10.196], [0.577, 7.123, 9.997], [7.927, 8.573, 11.648], [4.968, 3.892, 11.122], [10.0, 8.495, 13.548], [2.406, 3.897, 10.872], [4.683, 4.481, 7.231], [0.735, 8.563, 14.581], [5.222, 1.262, 14.087], [8.334, 7.341, 16.038], [9.188, 2.372, 10.097], [3.076, 2.492, 6.468], [7.494, 5.243, 12.884], [0.398, 5.685, 10.826], [6.43, 4.784, 9.113], [0.414, 3.126, 12.235], [9.149, 4.119, 8.126], [7.222, 8.464, 15.706], [2.651, 0.53, 8.004], [7.36, 9.657, 16.844], [9.586, 7.378, 7.112], [9.504, 0.503, 5.687], [8.792, 3.213, 5.687], [6.974, 1.133, 5.497], [3.771, 1.475, 11.2], [6.045, 9.573, 6.842], [3.477, 0.115, 12.051], [5.433, 1.809, 7.384], [8.686, 4.574, 6.632], [0.335, 8.461, 10.937], [8.48, 8.118, 13.107], [1.132, 4.471, 11.703], [1.196, 0.878, 8.637], [9.903, 0.394, 12.108], [10.424, 8.464, 6.215], [6.863, 2.634, 16.595], [10.407, 1.605, 16.673], [1.53, 2.966, 18.442], [3.151, 3.929, 14.811], [10.169, 1.251, 20.688], [3.396, 3.581, 18.28], [4.749, 10.387, 18.291], [4.164, 2.486, 13.892], [7.754, 3.134, 14.957], [1.63, 6.616, 17.252], [8.62, 9.591, 18.501], [6.142, 0.958, 17.45], [6.669, 5.03, 22.076], [1.795, 4.878, 16.135], [4.92, 8.982, 22.441], [5.035, 2.526, 18.813], [4.92, 7.614, 20.97], [6.639, 5.517, 17.676], [3.165, 3.78, 20.49], [6.669, 6.498, 20.682], [10.172, 3.779, 20.494], [10.168, 5.028, 22.079], [3.167, 1.25, 20.685], [8.395, 1.922, 11.919], [4.916, 3.733, 22.441], [1.422, 8.979, 22.442], [5.726, 7.895, 15.841], [10.168, 6.498, 20.686], [7.502, 8.888, 14.17], [1.421, 3.732, 22.453], [1.418, 0.921, 22.503], [8.419, 0.925, 22.502], [3.616, 9.251, 11.121], [8.415, 6.177, 22.5], [6.676, 3.777, 20.493], [4.92, 0.923, 22.495], [3.445, 5.564, 18.017], [4.919, 2.364, 20.97], [6.676, 9.027, 20.487], [0.414, 3.558, 16.78], [1.418, 7.613, 20.968], [1.418, 6.175, 22.5], [8.42, 7.616, 20.968], [3.212, 9.203, 18.379], [10.497, 5.485, 17.864], [2.132, 8.156, 13.817], [4.88, 7.778, 18.88], [1.615, 7.791, 18.876], [10.169, 10.276, 22.074], [0.629, 1.555, 13.551], [1.434, 2.762, 14.918], [0.632, 7.581, 15.835], [3.171, 6.499, 20.686], [6.671, 10.279, 22.072], [10.171, 9.028, 20.486], [7.888, 0.908, 18.62], [8.577, 6.021, 17.407], [8.431, 7.563, 18.803], [1.418, 2.366, 20.977], [8.421, 2.368, 20.975], [3.168, 10.275, 22.072], [8.424, 3.733, 22.452], [9.066, 4.224, 16.186], [10.174, 9.628, 17.438], [3.168, 5.028, 22.077], [6.672, 1.25, 20.683], [6.692, 1.821, 13.641], [4.921, 6.176, 22.503], [8.422, 8.982, 22.444], [4.998, 6.682, 17.324], [3.168, 9.027, 20.485], [4.035, 3.397, 16.436], [2.055, 0.366, 12.764], [8.151, 3.875, 12.338], [2.833, 6.64, 13.202], [3.843, 5.843, 14.366], [3.394, 7.5, 10.93], [6.502, 3.745, 18.408], [4.382, 9.229, 15.337], [2.068, 0.07, 17.439], [9.193, 1.985, 13.972]]}, "structure_after_r2SCAN": {"cell_angstrom": [10.5, 10.5, 28.0], "elements": "O Si Si Si O O O Si O O O O O O O Si O O Si Si O O Si O O Si O O Si O Si O Si O Si O O O Si O O O O O Si Si O O O Si O O O O Si O O Si O O O O O Si O Si O Si Si Si O O O O O Hf O Hf O O Hf Hf Hf Hf Hf O O O Hf O O O O Hf O Hf O O O O O O O O O O O O O Hf O Hf Hf O Hf Hf O O O O Hf Hf O O O Hf O O Hf O Hf Hf Hf O O O Hf O O O O Hf O O O O Ge O Ge Li Li O O", "tags": "111010100110101011000100100011101000011111101111011010101000010100111010111121111111212121222221221212221222122122211111211122211122221122122121111111111", "positions_angstrom": [[0.752, 10.148, 15.02], [7.637, 9.675, 10.431], [0.635, 0.158, 16.629], [6.634, 8.382, 7.755], [6.76, 4.847, 14.317], [3.826, 2.789, 9.07], [9.108, 9.96, 9.823], [9.465, 2.589, 8.522], [0.504, 2.255, 8.059], [8.431, 6.535, 13.193], [2.168, 7.191, 9.646], [0.215, 10.23, 8.016], [4.623, 10.427, 13.163], [9.564, 5.928, 6.335], [7.142, 0.554, 11.109], [0.152, 10.073, 6.381], [3.241, 7.895, 16.606], [6.581, 5.783, 11.67], [8.408, 1.641, 6.086], [4.251, 2.934, 7.53], [5.741, 6.997, 7.756], [5.226, 0.579, 15.532], [5.97, 5.375, 7.677], [7.142, 5.053, 6.614], [4.639, 6.457, 10.196], [5.689, 0.572, 6.348], [8.088, 7.968, 7.211], [10.138, 7.206, 8.646], [10.413, 10.023, 10.765], [1.744, 5.187, 13.048], [5.646, 5.216, 10.507], [8.391, 1.663, 7.72], [3.728, 2.945, 10.638], [6.766, 9.087, 9.197], [2.854, 0.858, 6.393], [1.548, 0.157, 5.721], [4.211, 0.313, 5.678], [1.107, 0.502, 10.195], [0.573, 7.102, 9.978], [7.918, 8.546, 11.592], [4.956, 3.885, 11.141], [9.993, 8.5, 13.455], [2.396, 3.834, 10.899], [4.683, 4.481, 7.231], [0.711, 8.541, 14.496], [5.182, 1.221, 14.028], [8.292, 7.398, 15.924], [9.178, 2.401, 10.103], [3.076, 2.492, 6.468], [7.458, 5.272, 12.915], [0.396, 5.669, 10.829], [6.43, 4.784, 9.113], [0.374, 3.12, 12.245], [9.149, 4.119, 8.126], [7.197, 8.537, 15.604], [2.651, 0.53, 8.004], [7.352, 9.703, 16.776], [9.586, 7.378, 7.112], [9.504, 0.503, 5.687], [8.792, 3.213, 5.687], [6.974, 1.133, 5.497], [3.805, 1.437, 11.176], [6.045, 9.573, 6.842], [3.469, 0.076, 11.998], [5.433, 1.809, 7.384], [8.686, 4.574, 6.632], [0.361, 8.45, 10.911], [8.46, 8.144, 13.058], [1.118, 4.446, 11.69], [1.196, 0.878, 8.637], [9.896, 0.384, 12.076], [10.424, 8.464, 6.215], [6.889, 2.608, 16.509], [10.376, 1.565, 16.619], [1.535, 2.934, 18.296], [3.135, 3.931, 14.694], [10.158, 1.18, 20.517], [3.373, 3.585, 18.131], [4.766, 10.326, 18.254], [4.109, 2.43, 13.824], [7.734, 3.157, 14.816], [1.598, 6.578, 17.116], [8.624, 9.55, 18.413], [6.109, 0.96, 17.361], [6.658, 4.959, 21.905], [1.816, 4.82, 16.062], [4.909, 8.911, 22.27], [5.006, 2.461, 18.643], [4.909, 7.543, 20.799], [6.628, 5.521, 17.502], [3.153, 3.709, 20.319], [6.657, 6.427, 20.511], [10.161, 3.708, 20.322], [10.157, 4.958, 21.908], [3.155, 1.18, 20.514], [8.402, 1.909, 11.876], [4.904, 3.662, 22.27], [1.41, 8.908, 22.271], [5.698, 7.977, 15.712], [10.156, 6.428, 20.515], [7.513, 8.997, 14.091], [1.409, 3.661, 22.282], [1.406, 0.851, 22.332], [8.407, 0.854, 22.331], [3.616, 9.221, 11.066], [8.404, 6.106, 22.329], [6.664, 3.707, 20.322], [4.908, 0.852, 22.324], [3.437, 5.564, 17.902], [4.908, 2.293, 20.798], [6.665, 8.956, 20.316], [0.384, 3.52, 16.654], [1.407, 7.543, 20.796], [1.406, 6.104, 22.329], [8.408, 7.545, 20.797], [3.198, 9.132, 18.218], [10.466, 5.452, 17.723], [2.129, 8.151, 13.774], [4.873, 7.713, 18.675], [1.603, 7.759, 18.721], [10.157, 10.205, 21.902], [0.619, 1.509, 13.502], [1.436, 2.722, 14.88], [0.564, 7.536, 15.729], [3.159, 6.428, 20.515], [6.66, 10.208, 21.901], [10.16, 8.957, 20.315], [7.895, 0.941, 18.596], [8.557, 6.017, 17.218], [8.433, 7.544, 18.648], [1.407, 2.296, 20.806], [8.409, 2.297, 20.804], [3.156, 10.204, 21.901], [8.412, 3.662, 22.28], [9.052, 4.223, 16.028], [10.172, 9.591, 17.358], [3.156, 4.957, 21.906], [6.661, 1.179, 20.511], [6.633, 1.808, 13.587], [4.909, 6.105, 22.332], [8.411, 8.911, 22.272], [4.97, 6.636, 17.079], [3.157, 8.956, 20.314], [4.131, 3.507, 16.301], [2.054, 0.334, 12.72], [8.162, 3.86, 12.535], [2.84, 6.645, 13.15], [3.855, 5.858, 14.337], [3.385, 7.476, 10.885], [6.474, 3.754, 18.218], [4.295, 9.208, 15.102], [2.074, 0.042, 17.327], [9.172, 1.921, 13.948]]}, "run_times": ["melt and quench of 2 cells with the learned potential PET-MAD, 64 runs (153 atoms): 1,897 to 5,195 s each on 4 vCPUs (AMD EPYC, Intel Xeon).", "r²SCAN relaxation, 127 runs (153 atoms): 91 to 842 s each on 16 vCPUs (AMD EPYC, Intel Xeon).", "HSE06 single point, 4 runs (153 atoms): 380 to 517 s each on 16 vCPUs (AMD EPYC)."]}